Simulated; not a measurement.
{"formula": "Ba2Cd2As2O", "space_group": "P6_3/mmc", "property": "effective masses", "method": {"name": "r²SCAN+rVV10 without spin–orbit coupling or phonons, as the bare bands' conductivity masses, averaged over each edge's carriers at 300 K", "program": "The DFT code and BoltzTraP2 26.3.1", "known_error": "In our tests against HSE06 with spin–orbit coupling, r²SCAN's mean masses were 8% off for the electrons of 12 semiconductors and 13% off for the holes of nine, which were mostly too light."}, "notes": ["A carrier's mass is the harmonic mean over directions.", "The distance to the next band is the least at one k-point, among the states within 0.1 eV of the edge.", "The remaining notes are on the crystal's structure and ground state.", "The gap of an oxide of Zn, Cd, In or tetravalent Sn in r²SCAN+rVV10 is often half the real one."], "structure": {"cell": {"a": 4.52, "c": 20.151}, "sites": [["Ba", "2a", 0, 0, 0], ["Ba", "2b", 0, 0, 0.25], ["Cd", "4f", "1/3", "2/3", 0.1367], ["As", "4f", "1/3", "2/3", 0.6035], ["O", "2c", "1/3", "2/3", 0.25]], "relaxed_in": "r²SCAN+rVV10", "starting_structure": "a calculated one from the Open Quantum Materials Database"}, "values": {"electron_mass_mₑ": 0.079, "electron_masses_by_direction_mₑ": {"in the ab plane": 0.06, "along c": 0.22}, "electron_density_of_states_mass_mₑ": 0.085, "effective_density_of_conduction_states_at_300_K_per_cm3": 6.2e+17, "conduction_bottom_at": "Γ", "distance_to_the_next_conduction_band_eV": 0.41, "hole_mass_mₑ": 0.4, "hole_masses_by_direction_mₑ": {"in the ab plane": 0.29, "along c": 1.7}, "hole_density_of_states_mass_mₑ": 0.78, "effective_density_of_valence_states_at_300_K_per_cm3": 1.7e+19, "valence_top_at": "Γ", "distance_to_the_next_valence_band_eV": 0.0}, "ground_state": {"method": "r²SCAN+rVV10", "program": "dft", "energy_above_hull_meV_per_atom": 0, "magnetic_order": "none"}, "notes_on_the_results": {"notes": ["Two bands meet at the valence top, to within 5 meV."]}, "run_times": {"this_property": ["r²SCAN+rVV10 single point with band energies, 6 runs (14 atoms, 98 k-points): from 5 s (bands at 24 k-points) to 38 s (bands at 320 k-points) on 16 vCPUs, summing to 1.7 min.", "BoltzTraP2, band interpolation and Boltzmann transport (14 atoms, 7 bands, 143 irreducible k-points): 8 s on 4 vCPUs (Intel Xeon).", "Together these used 28 vCPU-minutes."]}}